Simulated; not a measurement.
{"formula": "KCuCoCl5", "space_group": "C2/c", "property": "magnetic ordering temperature, exchange couplings and magnons", "method": {"name": "r²SCAN+U+rVV10 (U = 2.3 eV on Co) fit to collinear orders' energies, with a classical Monte Carlo", "program": "The DFT code and UppASD 6.0.2", "known_error": "On oxides and fluorides with a U it was mostly too low, and came within a quarter of the measured ordering temperature for 7 of 9 in our first test but only 1 of 11 in a second, where it gave 0.1 to 2 times the measured one, and it was far too high for a ferromagnetic iodide."}, "notes": ["These values belong to the calculated collinear order, which may well not be the real one, and another order would have others.", "The couplings are from the energies of collinear orders, with the relaxed crystal held. 23 runs were made, in cells of up to 32 atoms, of which 4 are left out, for moments that changed their sizes or directions. The k-meshes have 24 to 48 points. The order's distortion, which is averaged out of the structure, is left out of these runs too. It lowers the calculated order, so the model can understate that order's stability and its ordering temperature.", "This fit gave KCuF₃ five times its measured temperature, so with spins on Cu its temperatures may be far too high.", "The model leaves out anisotropy, which can hold a collinear order against a small gain.", "The Curie–Weiss temperature is much rougher than an ordering temperature, and can have the wrong sign where couplings compete.", "A coupling's neighbours are the number of such pairs that an atom of its first site has, on average.", "With a U the couplings and magnons may still be too strong. Classical spins order too low, which can hide that in the temperature.", "The remaining notes are on the crystal's structure and ground state.", "r²SCAN binds monovalent Cu in halides too weakly against divalent Cu and the metal, by 0.3 to 0.5 eV for each Cu atom in our tests against measurement. So it makes the real CuCl, CuBr and CuI unstable, and halides with less Cu too stable.", "r²SCAN+U+rVV10 can choose the wrong magnetic order, or give one to a crystal that really has none."], "caution": "Some of these results are doubtful; see the notes after them.", "values": {"neel_temperature_K": null, "mean_field_temperature_K": null, "curie_weiss_temperature_K": -29, "model_keeps_the_order": false, "magnon_bandwidth_meV": null, "mean_spins_with_what_they_induce_μB": {"Cu": 1.0, "Co": 3.0}, "chief_couplings": [{"pair": "Cu–Co", "distance_Å": 3.94, "neighbours": 2, "spins": "75% opposed", "J_meV": -3.8}, {"pair": "Cu–Co", "distance_Å": 4.72, "neighbours": 2, "spins": "25% opposed", "J_meV": 0.46}, {"pair": "Cu–Co", "distance_Å": 5.84, "neighbours": 2, "spins": "25% opposed", "J_meV": 0.21}, {"pair": "Cu–Cu", "distance_Å": 4.24, "neighbours": 2, "spins": "half opposed", "J_meV": -19.5}]}, "structure": {"cell": {"a": 8.654, "b": 11.108, "c": 8.476, "beta": 108.92}, "sites": [["K", "4e", 0, 0.3591, 0.25], ["Cu", "4a", 0, 0, 0], ["Co", "4e", 0, 0.7006, 0.25], ["Cl", "4e", 0, 0.0741, 0.25], ["Cl", "8f", 0.1242, 0.1798, 0.6077], ["Cl", "8f", 0.1756, 0.4127, 0.9496]], "relaxed_in": "r²SCAN+U+rVV10 (U = 2.3 eV on Co)", "starting_structure": "a calculated one from the Alexandria database"}, "ground_state": {"method": "r²SCAN+U+rVV10", "program": "dft", "energy_above_hull_meV_per_atom": 42, "magnetic_order": "antiferromagnetic"}, "notes_on_the_results": {"notes": ["Those differ slightly, which adds to the error of any difference between the runs, and can by itself fail a check.", "They are fitted to E = −Σ J e·e over pairs of unit vectors, so a positive J favours parallel spins. There are 7 couplings, out to 6.8 Å, which take in those of longer bonds. Of the couplings, 3 are too small to tell from none, and taken as none. The fit misses the energies by 0.26 meV per spin, where those energies span 24 meV per spin. So large a misfit could hide weak couplings that matter, so the results are rough. One of the orders lies 8.2 meV per spin below the calculated order.", "All of one atom's couplings add up to: Cu +4.44, Co +4.44 meV. In such a sum each counts as positive where it favours this order. In the model, parallel spins lie 15 meV per spin above this order, with the structure held.", "Cooled in UppASD, the model ends in a spiral or canted state, 7.9 meV per spin below this order. That gain is 78.2% of the cooled state's energy. In that state the Cu–Co pairs at 3.94 Å that are opposed in this order have a mean cosine of −0.10, and the Cu–Cu pairs at 4.24 Å that are parallel in this order have a mean cosine of −0.98.", "In a classical Monte Carlo (UppASD) the cooled state orders at 6.5 K, against 151 K in mean field. Since that state isn't the collinear order that was calculated, neither of its temperatures is given as a value. Many other orders have almost the same energy, and the order in which the simulated sample began may only be frozen in, so the Monte Carlo's figure is an upper bound.", "With the same couplings, quantum spins that all had one S would have mean-field and Curie–Weiss temperatures (S + 1)/S times as large as these classical ones. But the model's moments differ in size, and if the real spins do too, no such factor holds.", "The remaining notes are on the crystal's structure and ground state.", "In its magnetic order, a distortion shifts atoms by up to 0.04 Å, which is averaged out in the structure that is given.", "The crystal has moments on Cu, which has no U, and in our tests on such compounds the gap in r²SCAN+U+rVV10 was typically a third of HSE06's."]}, "run_times": {"this_property": ["r²SCAN+U+rVV10 single point, 18 runs (spin-polarised): from 11 s (16 atoms, 48 k-points) to 2.1 min (32 atoms, 24 k-points) on 16 vCPUs, summing to 14 min.", "r²SCAN+U+rVV10 single point, 5 runs (32 atoms, spin-polarised): from 95 s (24 k-points) to 19 min (30 k-points) on 16 vCPUs, summing to 30 min.", "UppASD, classical Heisenberg Monte Carlo temperature scan with the model's ground state (8 spins and 28 couplings per cell, supercells of some thousands of spins): 27 s on 16 vCPUs (AMD EPYC).", "Together these used 12 vCPU-hours."]}}